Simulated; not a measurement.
{"title": "Selective deposition: binding and first reactions of Ru(acac)₂(CO)₂ [bis(acetylacetonato)dicarbonylruthenium] on Si(100)-(2×1), with one H on each dimer atom", "notation": "A star marks what is bound to the surface. acac is acetylacetonato and CO is carbonyl.", "series": [{"series": "Selective deposition: Ru(acac)₂(CO)₂ [bis(acetylacetonato)dicarbonylruthenium] on each surface", "what_changes": "the surface"}, {"series": "Selective deposition: each precursor on Si(100)-(2×1), with one H on each dimer atom", "what_changes": "the precursor"}], "method": {"slab": "The slab was cut from the bulk crystal, with 7 atomic layers and an H-capped back. The lowest 2 layers and their H are held. Its pattern was then repeated in a wider cell. For this record DFT relaxed all but the 64 held atoms of the slab's 160 (Si₁₁₂H₄₈), in a periodic cell of 15.37 by 15.37 Å at 90° (2.36 nm²) that is 32.5 Å high.", "dft": "Plane-wave PAW DFT, with a cutoff of 540 eV (around which the plane waves fade out), a 2×2 mesh of k-points shifted from Γ by 0.5 and 0.5 of a step, Gaussian smearing of 0.01 eV and a dipole correction. Each gas is one molecule in a box, at the same cutoff. Structures were converged on r²SCAN+rVV10's own forces, to 0.03 eV/Å unless a doubt says otherwise, by our optimiser, in which a learned potential only chooses the next point. Each energy is then a single point with a search for lower electronic states, magnetic ones included. The values in HSE06-D3(BJ), optB88-vdW, rev-vdW-DF2 and ωB97M-V are such single points on r²SCAN+rVV10's structures, and not those methods' own minima or saddles. ωB97M-V was run only where r²SCAN+rVV10 gives the slab a gap of over 1.2 eV in all the states concerned.", "search_for_poses": "Poses of the whole molecule were proposed by the learned potential PET-MAD-S 1.6.0 and another learned potential, from 240 starts and by brief heating. DFT relaxed 6 of the lowest. The bound state is the lowest that stayed whole, of those and of the reactions' own starts, and a lower one may exist.", "search_for_reactions": "The sorts of reaction were chosen by rule, from the molecule's groups and the face's sites. Each was searched with the potential PET-MAD (PET-MAD-S 1.6, learned from r²SCAN without spin), with D3(BJ) added, from many docked starts at a few sites of each kind and from the lowest poses, by climbing from half-made bonds and by driving them. A second search with a learned potential proposed further paths. DFT followed the likeliest paths of the likeliest sorts, going by their tops and by how firmly their products are held. A product is its own path's, and a lower one may lie at another site. A saddle has a negative curvature in DFT, and was followed down on both sides. No barrier was searched for between the gas, the bound state and a path's own start. A lower path, or another reaction altogether, may exist.", "warnings": "The optimiser's points go through the program's interface for dynamics, which can warn of a trajectory's energy whenever the search jumps to an unrelated structure. A real change of electronic state at a given structure shows against its single point, and is then listed as a doubt.", "states": "All of these are r²SCAN+rVV10's, unless a key names another method. An atom's number is its place in the cell, and a bonded neighbour is any atom within about 1.3 times the sum of the covalent radii, which at a saddle can be a mere contact. Energies count from the surface before the step, with any arriving gas far away. An imaginary wavenumber is from DFT's curvature along a direction that the optimiser's model gave, so its size is a lower limit. Bader's charges are left out where their basins were doubtful, and on a slab with covalent bonds between like atoms, where their signs can mislead. Löwdin's are on another scale, and are too positive by the electrons that their orbitals miss, as their mean shows. A slab's gap and edges are those of the whole thin slab at its k-points, surface states and underside included, so they aren't the material's own. Those points omit Γ, so they can overstate even the slab's gap, and serve only to compare states. Where a molecule has no bound empty level, its LUMO is a state of its box. The dipole is the whole cell's, and is positive where its positive end is on top. Lists of vibrations hold the other atoms still, and so can give a smaller imaginary one. Positions are those of the molecule and the atoms that hold it, with the vacuum along +z."}, "known_errors": ["This method's transition states missed our check against measurements: r²SCAN+rVV10 put 18 of 19, mostly of small molecules on silicon and metals, lower against the gas than experiments do, and was off by 0.38 eV on average (76% of their mean size, or 3.7 decades in a rate at 250 °C), and rev-vdW-DF2 by 0.30 eV (59%). A second check judged r²SCAN+rVV10's mean errors by pass marks that we fixed beforehand. Its measurements are mostly of small molecules, and its desorptions mostly of weakly bound ones, near 200 K. The 55 free-energy barriers to desorption from metals were 22% off, mostly too high, which passes, but is no better than guessing one value for all (rev-vdW-DF2 was 30% off, mostly too low, and misses). Without Au and Ag r²SCAN+rVV10's error is 32%, which would miss. The 31 on bare oxides and graphite were 18% off, which passes (rev-vdW-DF2 was 29% off, and misses). The 20 prefactors of desorption were 1.5 decades off, mostly too high, which only just passes, but is no better than guessing one value for all. The 16 free-energy barriers to a first reaction on metals were 26% off, mostly too low, which misses (rev-vdW-DF2 was 26% off, mostly too low, and misses). The 14 free-energy barriers to a layer's decomposition on metals were 51% off, mostly too high, which misses, and is no better than guessing one value for all (rev-vdW-DF2 was 50% off, and misses). The worst was four times too high, in a perfect layer that left its fragments no free site, and 3 more layers gave no value. The 10 chances that a precursor reacts at a collision were 4.2 decades off, too high in 8, which misses, and is no better than guessing one value for all (rev-vdW-DF2 was 4.0 decades off, too high in 8, and misses). About half of those references are our estimates from the dose that saturates a face, whereas the calculation is for its best site. The 12 chances that H₂ or CH₄ reacts at a collision with a metal were 1.6 decades off, too high in 12, which passes (rev-vdW-DF2 was 1.0 decades off, too high in 10, and passes). The 43 full layers' densities were 27% off, which misses. On metals the outcome was right for 42 of 43 molecules that react on heating, and 18 of 27 that leave whole, which misses. Another 5 of its slowest cases hadn't ended. No rate was checked for a precursor of Mo, Ru or Hf, on a native oxide, or for any precursor on a layer.", "In r²SCAN+rVV10, 39 bound states moved by 0.02 eV on average (1% of the binding), and by 0.2 eV at most. The tops of 34 fastest reactions moved by 0.11 eV (11% of the barrier): four were lower by 0.1 to 0.5 eV, and three were higher, the worst by 0.8 and 1.2 eV. Once a slower reaction's top fell by 0.5 eV, which made it the fastest. Both searches share their potentials and their rules for sites, so they can miss the same path.", "Outside the rates, energies are electronic ones, extrapolated to no smearing, with no zero-point, thermal or entropy terms and no spin–orbit coupling. They hold for this slab and coverage, and the slab's size wasn't varied for this case.", "The face is one ideal slab, without steps, defects or impurities other than any that its description names, and it carries one such molecule in each cell.", "These are calculated steps on ideal slabs, and no forecast of whether or where a film grows, even where the methods agree. A rule that we built on such steps called 22 of 50 published cases of selective deposition rightly (44%), where always saying “no selectivity” gets 25.", "Our H-terminated Si(100) is taken to keep all its H, but a dimer's loss of H₂ costs only 2.2 eV on average in r²SCAN+rVV10. So a hot face has some bare dimers, whose reactions are left out, and can outweigh those that are given."], "doubts": ["This is the flat monohydride, whereas a wafer that was last cleaned in HF is rougher and richer in H.", "Some of these results are doubtful; see the notes after them."], "binding": {"value": {"quantity": "adsorption energy, which is negative where it binds. With its sign turned it's the barrier to desorption, if none lies in the way of adsorption", "eV": {"r²SCAN+rVV10": -0.58, "HSE06-D3(BJ)": -0.7, "optB88-vdW": -0.78, "rev-vdW-DF2": -0.54, "ωB97M-V": -0.69}, "agreement": "The slab's 5 methods with dispersion agree on the sign, and span 0.24 eV, or 41% of r²SCAN+rVV10's value."}, "relaxed_poses_above_the_lowest_in_r²SCAN+rVV10_eV": "0.00, 0.02, 0.02, 0.03, 0.42 (it reacted), 0.43 (it reacted). These are the relaxations' own energies, before any search for a lower magnetic state.", "held_by": "no bond or hydrogen bond, going by distances", "shortest_distances_Å": {"its O to the face's Si": 3.22}, "states": {"the surface alone": {"bonded_neighbours_Å": {"Si81": "Si77 2.35, Si97 2.36, Si99 2.36, Si67 2.38", "Si92": "Si78 2.35, Si110 2.36, Si108 2.36, Si67 2.38"}, "loewdin_charges_e": {"Si81": 0.02, "Si92": 0.02, "mean of all atoms": 0.04}, "gap_eV": {"r²SCAN+rVV10": 1.99, "HSE06-D3(BJ)": 2.42}, "band_edges_from_the_vacuum_eV": {"r²SCAN+rVV10": {"highest_filled": -5.39, "lowest_empty": -3.4}, "HSE06-D3(BJ)": {"highest_filled": -5.63, "lowest_empty": -3.21}}, "dipole_e_Å": 0.08}, "the free molecule": {"bonded_neighbours_Å": {"Ru161": "C192 1.86, C190 1.86, O178 2.05, O168 2.05, O182 2.06, O164 2.06", "O191": "C190 1.15"}, "loewdin_charges_e": {"Ru161": 0.98, "O191": -0.18, "mean of all atoms": 0.05}, "homo_lumo_gap_eV": {"r²SCAN+rVV10": 3.42, "HSE06-D3(BJ)": 4.34}}, "the bound molecule": {"bonded_neighbours_Å": {"Si81": "Si77 2.35, Si97 2.35, Si99 2.36, Si67 2.38", "Si92": "Si78 2.35, Si110 2.36, Si108 2.36, Si67 2.38", "Ru161": "C190 1.85, C192 1.86, O178 2.05, O168 2.05, O164 2.06, O182 2.07", "O191": "C190 1.15"}, "loewdin_charges_e": {"Si81": 0.03, "Si92": 0.03, "Ru161": 0.99, "O191": -0.2, "mean of all atoms": 0.04}, "gap_eV": {"r²SCAN+rVV10": 1.98, "HSE06-D3(BJ)": 2.42}, "dipole_e_Å": 0.53}}, "vibrations": {"method": "r²SCAN+rVV10, harmonic, with imaginary wavenumbers written as negative", "moving_atoms": "C12H14O6Ru", "zero_point_energy_less_the_reactants_eV": 0.01, "wavenumbers_per_cm": [3194, 3194, 3142, 3142, 3141, 3141, 3101, 3098, 3098, 3088, 3034, 3031, 3031, 3024, 2083, 2007, 1602, 1587, 1552, 1548, 1497, 1489, 1470, 1466, 1464, 1462, 1460, 1456, 1439, 1433, 1381, 1378, 1378, 1374, 1285, 1281, 1224, 1223, 1046, 1046, 1045, 1043, 1038, 1037, 1029, 1026, 961, 959, 949, 948, 797, 793, 694, 691, 677, 672, 666, 657, 631, 591, 566, 563, 554, 539, 517, 490, 459, 447, 428, 423, 308, 293, 262, 260, 257, 246, 223, 218, 198, 179, 168, 162, 135, 104, 102, 89, 79, 79, 75, 68, 61, 53, 46, 33, 31, 25, 13, 7, 4]}, "positions_Å": "Si67 7.69 3.85 12.50; Si77 7.69 0.00 12.23; Si78 7.69 7.69 12.24; Si81 7.69 1.81 13.73; Si92 7.69 5.88 13.74; Si97 5.76 1.20 14.93; Si99 9.61 1.19 14.95; Si108 5.76 6.49 14.96; Si110 9.61 6.50 14.95; Ru161 7.11 3.43 19.14; C162 4.48 0.02 18.60; C163 5.75 0.81 18.79; O164 5.59 2.07 18.85; C165 6.97 0.13 18.88; C166 8.23 0.70 19.14; C167 9.43 -0.21 19.25; O168 8.50 1.93 19.30; H169 4.03 0.31 17.65; H170 3.77 0.30 19.39; H171 4.65 -1.05 18.62; H172 6.94 -0.95 18.78; H173 9.90 -0.04 20.22; H174 9.17 -1.26 19.14; H175 10.15 0.07 18.49; C176 3.65 5.94 19.65; C177 4.77 5.00 20.01; O178 5.58 4.79 19.05; C179 4.81 4.45 21.29; C180 5.75 3.53 21.78; C181 5.63 3.05 23.20; O182 6.72 3.03 21.13; H183 3.05 6.22 20.51; H184 4.06 6.84 19.18; H185 3.01 5.46 18.90; H186 4.04 4.76 21.98; H187 5.49 1.96 23.19; H188 6.57 3.24 23.72; H189 4.81 3.51 23.73; C190 7.48 3.67 17.35; O191 7.74 3.85 16.24; C192 8.38 4.73 19.54; O193 9.16 5.53 19.79"}, "reactions": [{"sort": "exchange of its acac with the face's Si–H", "equation": "Si–H* + Ru(acac)₂(CO)₂ → Si–Ru(acac)(CO)₂* + Hacac", "reacting_bonds": {"where_the_path's_search_began": "at a SiH bonded to three Si, with that group's own hydrogen", "bonds_to_form": ["H153–O178", "Ru161–Si105"], "bonds_to_break": ["Si105–H153"], "bonds_free_to_break_or_stay": ["Ru161–O178", "Ru161–O182"]}, "outcome": "Two saddles were found on the path.", "doubts": ["Some of these results are doubtful; see the notes after them."], "values": [{"quantity": "barrier, from the bound molecule to the highest saddle", "eV": {"r²SCAN+rVV10": 1.53, "HSE06-D3(BJ)": 1.55, "optB88-vdW": 1.45, "rev-vdW-DF2": 1.48, "ωB97M-V": 1.56}, "agreement": "The slab's 5 methods with dispersion span 0.11 eV, or 7% of r²SCAN+rVV10's value."}, {"quantity": "energy of the highest saddle, from the reactants apart", "eV": {"r²SCAN+rVV10": 0.95, "HSE06-D3(BJ)": 0.85, "optB88-vdW": 0.68, "rev-vdW-DF2": 0.94, "ωB97M-V": 0.87}, "agreement": "The slab's 5 methods with dispersion agree on the sign, and span 0.27 eV, or 28% of r²SCAN+rVV10's value."}, {"quantity": "reaction energy with all the products on the surface, from the reactants apart", "eV": {"r²SCAN+rVV10": -0.69, "HSE06-D3(BJ)": -0.94, "optB88-vdW": -0.79, "rev-vdW-DF2": -0.6, "ωB97M-V": -0.83}, "agreement": "The slab's 5 methods with dispersion agree on the sign, and span 0.34 eV, or 49% of r²SCAN+rVV10's value."}, {"quantity": "reaction energy with the by-product in the gas, from the reactants apart", "eV": {"r²SCAN+rVV10": -0.51, "HSE06-D3(BJ)": -0.99, "optB88-vdW": -0.63, "rev-vdW-DF2": -0.58, "ωB97M-V": -0.55}, "agreement": "The slab's 5 methods with dispersion agree on the sign, and span 0.48 eV, or 94% of r²SCAN+rVV10's value."}, {"quantity": "desorption energy of the by-product, which includes the surface's relaxation afterwards, with no barrier searched for", "eV": {"r²SCAN+rVV10": 0.19, "HSE06-D3(BJ)": -0.05, "optB88-vdW": 0.16, "rev-vdW-DF2": 0.02, "ωB97M-V": 0.28}, "agreement": "The slab's 5 methods with dispersion disagree on the sign, and span 0.33 eV, or 174% of r²SCAN+rVV10's value."}], "notes": ["HSE06-D3(BJ)'s values are less sure, since the program warned of saddle 1 and the path's end (dispersion reference change)."], "states": [{"state": "the path's start", "is": "a minimum", "energy_eV": -0.56, "lengths_Å": {"H153–O178": 2.97, "Ru161–Si105": 5.28, "Si105–H153": 1.49, "Ru161–O178": 2.05, "Ru161–O182": 2.07}, "bonded_neighbours_Å": {"Si105": "H153 1.49, Si89 2.36, Si95 2.36, Si103 2.40", "H153": "Si105 1.49", "Ru161": "C190 1.85, C192 1.86, O178 2.05, O168 2.05, O164 2.06, O182 2.07", "O178": "C177 1.27, Ru161 2.05", "O182": "C180 1.27, Ru161 2.07"}, "loewdin_charges_e": {"Si105": 0.15, "H153": -0.04, "Ru161": 0.99, "O178": -0.43, "O182": -0.46, "mean of all atoms": 0.04}, "gap_eV": {"r²SCAN+rVV10": 1.98, "HSE06-D3(BJ)": 2.42}, "dipole_e_Å": 0.5}, {"state": "saddle 1", "is": "a saddle", "energy_eV": 0.95, "lengths_Å": {"H153–O178": 2.31, "Ru161–Si105": 3.55, "Si105–H153": 1.53, "Ru161–O178": 2.86, "Ru161–O182": 2.09}, "angles_deg": {"Si105–H153–O178": 108, "Ru161–O178–H153": 45, "H153–Si105–Ru161": 6, "O178–Ru161–Si105": 57, "O182–Ru161–Si105": 125}, "imaginary_wavenumber_per_cm": 67, "bonded_neighbours_Å": {"Si105": "H153 1.53, Si89 2.35, Si95 2.36, Si103 2.38", "H153": "Si105 1.53", "Ru161": "C190 1.84, C192 1.87, O168 2.03, O164 2.04, O182 2.09", "O178": "C177 1.25", "O182": "C180 1.28, Ru161 2.09"}, "loewdin_charges_e": {"Si105": 0.22, "H153": -0.11, "Ru161": 0.97, "O178": -0.47, "O182": -0.51, "mean of all atoms": 0.04}, "gap_eV": {"r²SCAN+rVV10": 1.81, "HSE06-D3(BJ)": 2.39}, "dipole_e_Å": 0.71}, {"state": "intermediate 1", "is": "a minimum", "energy_eV": 0.47, "lengths_Å": {"H153–O178": 2.04, "Ru161–Si105": 2.71, "Si105–H153": 1.68, "Ru161–O178": 3.41, "Ru161–O182": 2.07}, "other_bonds_since_the_reactants": "H153–Ru161 formed"}, {"state": "saddle 2", "is": "a saddle", "energy_eV": 0.58, "lengths_Å": {"H153–O178": 1.47, "Ru161–Si105": 2.57, "Si105–H153": 1.96, "Ru161–O178": 3.13, "Ru161–O182": 2.08}, "angles_deg": {"Si105–H153–O178": 123, "Ru161–O178–H153": 17, "H153–Si105–Ru161": 43, "O178–Ru161–Si105": 63, "O182–Ru161–Si105": 125}, "imaginary_wavenumber_per_cm": 825, "bonded_neighbours_Å": {"Si105": "Si89 2.38, Si95 2.41, Si103 2.43, Ru161 2.57", "H153": "Ru161 1.77", "Ru161": "H153 1.77, C190 1.85, C192 1.86, O164 2.06, O182 2.08, O168 2.13, Si105 2.57", "O178": "C177 1.27", "O182": "C180 1.28, Ru161 2.08"}, "loewdin_charges_e": {"Si105": 0.09, "H153": 0.12, "Ru161": 0.87, "O178": -0.43, "O182": -0.48, "mean of all atoms": 0.04}, "gap_eV": {"r²SCAN+rVV10": 1.98, "HSE06-D3(BJ)": 2.41}, "dipole_e_Å": 0.97}, {"state": "the path's end", "is": "a minimum", "energy_eV": -0.69, "lengths_Å": {"H153–O178": 1.02, "Ru161–Si105": 2.47, "Si105–H153": 3.34, "Ru161–O178": 4.12, "Ru161–O182": 2.18}, "bonded_neighbours_Å": {"Si105": "Si95 2.40, Si89 2.40, Si103 2.44, Ru161 2.47", "H153": "O178 1.02", "Ru161": "C190 1.81, C192 1.85, O164 2.10, O168 2.18, O182 2.18, Si105 2.47", "O178": "H153 1.02, C177 1.30", "O182": "C180 1.28, Ru161 2.18"}, "loewdin_charges_e": {"Si105": -0.01, "H153": 0.4, "Ru161": 0.76, "O178": -0.38, "O182": -0.46, "mean of all atoms": 0.04}, "gap_eV": {"r²SCAN+rVV10": 1.72, "HSE06-D3(BJ)": 2.32}, "dipole_e_Å": 1.37}, {"state": "the surface after the step", "is": "a minimum", "lengths_Å": {"Ru161–Si105": 2.37}, "bonded_neighbours_Å": {"Si105": "Ru161 2.37, Si89 2.37, Si95 2.37, Si103 2.43", "Ru161": "C190 1.85, C192 1.85, O168 2.05, O164 2.06, Si105 2.37"}, "loewdin_charges_e": {"Si105": 0.14, "Ru161": 0.64, "mean of all atoms": 0.04}, "gap_eV": {"r²SCAN+rVV10": 1.84, "HSE06-D3(BJ)": 2.34}, "band_edges_from_the_vacuum_eV": {"r²SCAN+rVV10": {"highest_filled": -4.96, "lowest_empty": -3.12}, "HSE06-D3(BJ)": {"highest_filled": -5.2, "lowest_empty": -2.86}}, "dipole_e_Å": 0.63}, {"state": "the leaving gas", "is": "a molecule of C₅H₈O₂", "lengths_Å": {"H153–O178": 1.04}, "bonded_neighbours_Å": {"H153": "O178 1.04", "O178": "H153 1.04, C177 1.31", "O182": "C180 1.25"}, "loewdin_charges_e": {"H153": 0.4, "O178": -0.42, "O182": -0.44, "mean of all atoms": 0.04}, "homo_lumo_gap_eV": {"r²SCAN+rVV10": 4.03, "HSE06-D3(BJ)": 4.89}}], "vibrations_at_its_top": {"method": "r²SCAN+rVV10, harmonic, with imaginary wavenumbers written as negative", "moving_atoms": "C12H15O6Ru", "zero_point_energy_less_the_reactants_eV": -0.04, "wavenumbers_per_cm": [3197, 3173, 3162, 3145, 3142, 3129, 3105, 3097, 3089, 3087, 3038, 3031, 3024, 3023, 2086, 2008, 1834, 1631, 1590, 1545, 1540, 1494, 1492, 1468, 1464, 1463, 1462, 1460, 1454, 1446, 1433, 1380, 1377, 1372, 1357, 1283, 1257, 1221, 1206, 1048, 1046, 1040, 1039, 1034, 1029, 1021, 1018, 964, 950, 939, 916, 793, 786, 698, 693, 674, 664, 658, 650, 644, 584, 568, 564, 549, 534, 528, 515, 503, 488, 459, 427, 417, 382, 298, 279, 260, 253, 244, 229, 221, 200, 171, 162, 133, 127, 116, 104, 100, 92, 85, 83, 74, 66, 61, 60, 49, 41, 36, 25, 12, -11, -74]}, "positions_Å": {"saddle 1": "Si89 3.86 13.57 13.74; Si95 0.00 13.57 13.76; Si103 1.88 16.65 14.93; Si105 1.94 14.26 14.92; H153 1.99 13.78 16.37; Ru161 1.81 12.91 18.20; C162 -1.05 15.63 19.93; C163 -0.23 14.38 19.72; O164 0.50 14.39 18.69; C165 -0.33 13.33 20.65; C166 0.34 12.11 20.59; C167 0.09 11.08 21.65; O168 1.17 11.70 19.71; H169 -1.70 15.77 19.06; H170 -0.37 16.48 19.96; H171 -1.64 15.60 20.83; H172 -1.00 13.47 21.48; H173 1.02 10.87 22.17; H174 -0.66 11.41 22.37; H175 -0.25 10.15 21.19; C176 3.65 17.60 18.09; C177 3.35 16.16 18.46; O178 3.27 15.28 17.58; C179 3.21 15.92 19.85; C180 3.12 14.67 20.43; C181 3.23 14.52 21.92; O182 2.97 13.55 19.81; H183 4.55 17.94 18.62; H184 3.80 17.71 17.02; H185 2.83 18.24 18.40; H186 3.34 16.77 20.52; H187 2.32 14.06 22.31; H188 4.06 13.85 22.15; H189 3.40 15.48 22.42; C190 0.63 12.05 17.08; O191 -0.13 11.49 16.43; C192 3.18 11.72 17.74; O193 4.06 11.04 17.48", "the surface after the step": "Si89 3.84 13.57 13.74; Si95 0.01 13.57 13.74; Si103 1.92 16.59 14.94; Si105 1.92 14.17 15.01; Ru161 1.92 13.58 17.30; C162 -0.59 16.72 19.02; C163 0.66 15.98 18.64; O164 0.49 14.91 17.97; C165 1.89 16.50 19.05; C166 3.13 15.95 18.74; C167 4.39 16.62 19.20; O168 3.32 14.88 18.05; H169 -1.47 16.12 18.78; H170 -0.65 17.65 18.45; H171 -0.59 16.98 20.08; H172 1.88 17.41 19.63; H173 4.89 17.05 18.34; H174 4.19 17.41 19.93; H175 5.06 15.88 19.63; C190 0.64 12.31 16.90; O191 -0.14 11.50 16.68; C192 3.20 12.31 16.92; O193 3.99 11.50 16.71"}, "notes_on_the_results": {"doubts": ["At saddle 1 none of the step's own bonds is clearly forming or breaking: each is either well beyond a bond's length or little changed by the unstable mode, in which O178 moves most. So it's either a very loose saddle or that of another motion on the way, such as a group's turning. Values that rest on it are this path's, and a better path may lie lower."]}}, {"sort": "scission of its Ru–acac bond", "equation": "Ru(acac)₂(CO)₂ → Ru(acac)(CO)₂* + acac*, opening one of the face's Si–Si bonds", "reacting_bonds": {"where_the_path's_search_began": "with the molecule's Ru brought to a SiH bonded to three Si, and its O to a SiH bonded to three Si, across the bond between those", "bonds_to_form": ["Ru161–Si97", "O168–Si107"], "bonds_to_break": ["Ru161–O164", "Ru161–O168", "Si97–Si107"]}, "outcome": "Three saddles were found on the path. Another proposed path has a saddle 0.20 eV lower in r²SCAN+rVV10, but was passed over, as its product was poorer or its other stages higher or not found.", "doubts": ["Some of these results are doubtful; see the notes after them."], "values": [{"quantity": "barrier, from the bound molecule to the highest saddle", "eV": {"r²SCAN+rVV10": 1.63, "HSE06-D3(BJ)": 1.66, "optB88-vdW": 1.57, "rev-vdW-DF2": 1.6}, "agreement": "The slab's 4 methods with dispersion span 0.09 eV, or 6% of r²SCAN+rVV10's value."}, {"quantity": "energy of the highest saddle, from the reactants apart", "eV": {"r²SCAN+rVV10": 1.05, "HSE06-D3(BJ)": 0.95, "optB88-vdW": 0.8, "rev-vdW-DF2": 1.06}, "agreement": "The slab's 4 methods with dispersion agree on the sign, and span 0.26 eV, or 25% of r²SCAN+rVV10's value."}, {"quantity": "largest rise to a saddle on the path itself, between the two states that give it in r²SCAN+rVV10", "definition": "The energy of saddle 3 less that of intermediate 3. It's the path's largest rise from a minimum to a later saddle.", "eV": {"r²SCAN+rVV10": 1.73, "HSE06-D3(BJ)": 1.74, "optB88-vdW": 1.58, "rev-vdW-DF2": 1.55}, "agreement": "The slab's 4 methods with dispersion span 0.19 eV, or 11% of r²SCAN+rVV10's value."}, {"quantity": "reaction energy with all the products on the surface, from the reactants apart", "eV": {"r²SCAN+rVV10": 0.51, "HSE06-D3(BJ)": 0.19, "optB88-vdW": 0.11, "rev-vdW-DF2": 0.44}, "agreement": "The slab's 4 methods with dispersion agree on the sign, and span 0.40 eV, or 78% of r²SCAN+rVV10's value."}], "notes": ["Where two minima follow each other on the path, the saddle between them wasn't located. They can differ in conformation or in bonding.", "HSE06-D3(BJ)'s values are less sure, since the program warned of saddle 1, saddle 3 and the path's end (dispersion reference change)."], "states": [{"state": "saddle 1", "is": "a saddle", "energy_eV": 1.05, "lengths_Å": {"Ru161–Si97": 3.45, "O168–Si107": 3.09, "Ru161–O164": 2.07, "Ru161–O168": 2.86, "Si97–Si107": 2.4}, "angles_deg": {"O164–Ru161–Si97": 104, "O168–Ru161–Si97": 58, "Si107–Si97–Ru161": 115, "Ru161–O168–Si107": 113, "Si97–Si107–O168": 68}, "imaginary_wavenumber_per_cm": 59, "bonded_neighbours_Å": {"Si97": "H145 1.54, Si81 2.36, Si87 2.37, Si107 2.40", "Si107": "H155 1.48, Si89 2.34, Si91 2.35, Si97 2.40", "Ru161": "C192 1.84, C190 1.85, H145 1.94, O178 2.03, O164 2.07, O182 2.09", "O164": "C163 1.28, Ru161 2.07", "O168": "C166 1.24"}, "loewdin_charges_e": {"Si97": 0.23, "Si107": 0.2, "Ru161": 0.97, "O164": -0.51, "O168": -0.47, "mean of all atoms": 0.04}, "gap_eV": {"r²SCAN+rVV10": 1.76, "HSE06-D3(BJ)": 2.36}, "dipole_e_Å": 0.75, "other_bonds_since_the_reactants": "H145–Ru161 formed"}, {"state": "the path's end", "is": "a minimum", "energy_eV": 0.51, "lengths_Å": {"Ru161–Si97": 2.32, "O168–Si107": 1.68, "Ru161–O164": 3.6, "Ru161–O168": 4.18, "Si97–Si107": 4.02}, "bonded_neighbours_Å": {"Si97": "Ru161 2.32, Si81 2.38, Si87 2.39", "Si107": "H155 1.50, O168 1.68, Si91 2.34, Si89 2.37", "Ru161": "H145 1.65, C190 1.84, C192 1.93, O182 2.10, O178 2.12, Si97 2.32", "O164": "C163 1.23", "O168": "C166 1.34, Si107 1.68"}, "loewdin_charges_e": {"Si97": 0.17, "Si107": 0.68, "Ru161": 0.71, "O164": -0.42, "O168": -0.5, "mean of all atoms": 0.04}, "gap_eV": {"r²SCAN+rVV10": 1.5, "HSE06-D3(BJ)": 2.04}, "dipole_e_Å": 0.8, "other_bonds_since_the_reactants": "H145–Ru161 formed, and Si97–H145 parted"}], "notes_on_the_results": {"doubts": ["Intermediate 4 lies 1.42 eV above intermediate 3. No path up to it was converged, so a higher saddle may lie there.", "By the path's end, Si97–H145 parted too. The energies include that.", "At saddle 1 none of the step's own bonds is clearly forming or breaking: each is either well beyond a bond's length or little changed by the unstable mode, in which O168 moves most. So it's either a very loose saddle or that of another motion on the way, such as a group's turning. Values that rest on it are this path's, and a better path may lie lower."]}}, {"sort": "a reaction in which the face's Si–Si bond parts", "equation": "Ru(acac)₂(CO)₂ → RuC₁₂H₁₄O₆*, with new covalent bonds", "reacting_bonds": {"where_the_path's_search_began": "as in a pose that reacted while it was relaxed", "bonds_to_form": ["C192–Si97", "O193–Si107"], "bonds_to_break": ["Si97–Si107"]}, "outcome": "One saddle was found on the path.", "values": [{"quantity": "barrier, from the bound molecule to the highest saddle", "eV": {"r²SCAN+rVV10": 2.3, "HSE06-D3(BJ)": 2.43, "optB88-vdW": 2.15, "rev-vdW-DF2": 2.14, "ωB97M-V": 2.69}, "agreement": "The slab's 5 methods with dispersion span 0.55 eV, or 24% of r²SCAN+rVV10's value."}, {"quantity": "energy of the highest saddle, from the reactants apart", "eV": {"r²SCAN+rVV10": 1.73, "HSE06-D3(BJ)": 1.72, "optB88-vdW": 1.38, "rev-vdW-DF2": 1.6, "ωB97M-V": 1.99}, "agreement": "The slab's 5 methods with dispersion agree on the sign, and span 0.61 eV, or 35% of r²SCAN+rVV10's value."}, {"quantity": "reaction energy with all the products on the surface, from the reactants apart", "eV": {"r²SCAN+rVV10": -0.15, "HSE06-D3(BJ)": -0.21, "optB88-vdW": -0.45, "rev-vdW-DF2": -0.14, "ωB97M-V": -0.06}, "agreement": "The slab's 5 methods with dispersion agree on the sign, and span 0.39 eV, or 260% of r²SCAN+rVV10's value."}], "notes": ["HSE06-D3(BJ)'s values are less sure, since the program warned of the saddle (dispersion reference change)."], "states": [{"state": "the saddle", "is": "a saddle", "energy_eV": 1.73, "lengths_Å": {"C192–Si97": 2.88, "O193–Si107": 1.94, "Si97–Si107": 3.01}, "angles_deg": {"Si107–Si97–C192": 57, "Si97–Si107–O193": 78}, "imaginary_wavenumber_per_cm": 299, "bonded_neighbours_Å": {"Si97": "H145 1.50, Si81 2.35, Si87 2.35", "Si107": "H155 1.51, O193 1.94, Si89 2.33, Si91 2.35", "C192": "O193 1.20, Ru161 1.82", "O193": "C192 1.20, Si107 1.94"}, "loewdin_charges_e": {"Si97": -0.08, "Si107": 0.45, "C192": 0.22, "O193": -0.27, "mean of all atoms": 0.04}, "gap_eV": {"r²SCAN+rVV10": 1.46, "HSE06-D3(BJ)": 1.89}, "dipole_e_Å": 0.86}, {"state": "the path's end", "is": "a minimum", "energy_eV": -0.15, "lengths_Å": {"C192–Si97": 1.93, "O193–Si107": 1.67, "Si97–Si107": 3.8}, "bonded_neighbours_Å": {"Si97": "H145 1.48, C192 1.93, Si87 2.36, Si81 2.37", "Si107": "H155 1.49, O193 1.67, Si91 2.34, Si89 2.35", "C192": "O193 1.32, Ru161 1.89, Si97 1.93", "O193": "C192 1.32, Si107 1.67"}, "loewdin_charges_e": {"Si97": 0.37, "Si107": 0.68, "C192": -0.09, "O193": -0.44, "mean of all atoms": 0.04}, "gap_eV": {"r²SCAN+rVV10": 1.73, "HSE06-D3(BJ)": 2.36}, "dipole_e_Å": 0.08}]}], "other_sorts_that_were_searched": [{"sort": "loss of its CO to the gas", "equation": "Ru(acac)₂(CO)₂ → Ru(acac)₂(CO)* + CO", "outcome": "The potential ranked it behind those above, so DFT didn't follow it."}], "rates": {"about": "Rates are by transition-state theory, from each named method's energies on r²SCAN+rVV10's structures, with a value for each temperature. The spread is the range of the methods' logarithms. rev-vdW-DF2 and optB88-vdW are close kin, so their agreement shows little. Gases are ideal, with their translation, rigid rotation, symmetry number and spin. Calculated vibrations are r²SCAN+rVV10's harmonic ones, of the whole molecule and of the surface's light atoms that it engages. A small imaginary one counts as real, and any under 50 cm⁻¹ is raised to that. Estimated vibrations come from a rule of ours, which turns a gas's rigid motions into soft vibrations and is fitted to calculated ones, so their prefactors are only typical ones. On 919 calculated states, most of them outside that fit, it misses the free energy's thermal part by 12% on average (about 13-fold in a rate at 280 °C), and by far more with bulky ligands, so it's shifted to match a like calculated state where there is one. Every site is taken to cover 0.2 nm², to match the calculated one, to ignore its neighbours and to trap each molecule that strikes it while it's empty. Desorption follows from that by detailed balance. “At once” marks a constant over kT/h, about 10¹³ s⁻¹, where this theory fails and no spread is given. A reaction's rate is how fast an unreacted site is converted for good, if that were its only reaction. A product can fall back until its by-product leaves, or until a further step uses it up, which is assumed to take a second. Only the time that a site spends unreacted is counted, so a rate can exceed that step's. The rate includes the wait for a molecule, so it can't exceed the collisions, and methods that all reach that limit may still differ on the barrier. Tunnelling, other conformers and a weakly bound molecule's free gliding are left out, so the spread isn't the whole error. These are single steps on an ideal face, and not rates of growth.", "celsius": [150, 250, 350, 450], "gas_pressure_Pa": 10, "log10_collisions_with_a_site_per_second": [4.1, 4.1, 4.0, 4.0], "the_whole_molecule": {"vibrations": "calculated", "entropy_of_adsorption_J_per_mol_K_at_250_C_and_1_bar": -206, "desorption": {"log10_rate_constant_per_second": {"r²SCAN+rVV10": ["at once", "at once", "at once", "at once"], "rev-vdW-DF2": ["at once", "at once", "at once", "at once"], "optB88-vdW": [10.6, 12.2, "at once", "at once"], "HSE06-D3(BJ)": [11.5, 12.9, "at once", "at once"], "ωB97M-V": [11.6, 13.0, "at once", "at once"]}}, "log10_share_of_sites_taken_if_it_did_not_react": {"r²SCAN+rVV10": [-8.9, -10.0, -10.8, -11.3], "rev-vdW-DF2": [-9.3, -10.3, -11.0, -11.5], "optB88-vdW": [-6.5, -8.1, -9.1, -9.9], "HSE06-D3(BJ)": [-7.3, -8.8, -9.7, -10.4], "ωB97M-V": [-7.4, -8.9, -9.8, -10.5], "spread": [2.8, 2.2, 1.9, 1.6]}}, "reactions": [{"equation": "Si–H* + Ru(acac)₂(CO)₂ → Si–Ru(acac)(CO)₂* + Hacac", "vibrations": "calculated", "over_its_transition_state_from_the_bound_molecule": {"log10_prefactor_per_second_at_250_C": 12.8, "arrhenius_activation_energy_eV_at_250_C": {"r²SCAN+rVV10": 1.49, "rev-vdW-DF2": 1.45, "optB88-vdW": 1.42, "HSE06-D3(BJ)": 1.52, "ωB97M-V": 1.53}, "log10_rate_constant_per_second": {"r²SCAN+rVV10": [-5.0, -1.6, 0.8, 2.4], "rev-vdW-DF2": [-4.4, -1.1, 1.1, 2.7], "optB88-vdW": [-4.1, -0.8, 1.4, 2.9], "HSE06-D3(BJ)": [-5.2, -1.8, 0.6, 2.3], "ωB97M-V": [-5.4, -1.9, 0.5, 2.2], "spread": [1.3, 1.1, 0.9, 0.7]}}, "log10_reverse_rate_constant_per_second": {"r²SCAN+rVV10": [-4.7, -1.2, 1.2, 2.9], "rev-vdW-DF2": [-3.5, -0.3, 2.0, 3.6], "optB88-vdW": [-2.6, 0.5, 2.6, 4.1], "HSE06-D3(BJ)": [-6.3, -2.5, 0.0, 1.9], "ωB97M-V": [-5.4, -1.8, 0.7, 2.5], "spread": [3.7, 3.0, 2.6, 2.2]}, "desorption_of_its_by_product": "at once", "log10_chance_that_a_colliding_molecule_reacts_before_it_leaves": {"r²SCAN+rVV10": [-18.0, -15.7, -14.1, -12.9], "rev-vdW-DF2": [-17.8, -15.6, -14.0, -12.8], "optB88-vdW": [-14.7, -13.0, -11.8, -11.0], "HSE06-D3(BJ)": [-16.7, -14.6, -13.2, -12.1], "ωB97M-V": [-17.0, -14.9, -13.4, -12.3], "spread": [3.3, 2.7, 2.3, 1.9]}, "log10_rate_per_site_per_second_if_it_were_the_only_reaction": {"r²SCAN+rVV10": [-13.8, -11.6, -10.0, -8.9], "rev-vdW-DF2": [-13.7, -11.5, -9.9, -8.8], "optB88-vdW": [-10.6, -8.9, -7.8, -6.9], "HSE06-D3(BJ)": [-12.6, -10.6, -9.2, -8.1], "ωB97M-V": [-12.8, -10.8, -9.3, -8.3], "spread": [3.2, 2.7, 2.2, 2.0]}}, {"equation": "Ru(acac)₂(CO)₂ → Ru(acac)(CO)₂* + acac*, opening one of the face's Si–Si bonds", "note": "By r²SCAN+rVV10 at 150 °C its product mostly falls back, so its rate rests on the assumed further step, and would be higher if that is quicker.", "vibrations": "calculated and estimated", "over_its_transition_state_from_the_bound_molecule": {"log10_prefactor_per_second_at_250_C": 12.8, "log10_rate_constant_per_second": {"r²SCAN+rVV10": [-6.1, -2.5, -0.1, 1.7], "rev-vdW-DF2": [-5.8, -2.3, 0.2, 1.9], "optB88-vdW": [-5.5, -2.0, 0.4, 2.1], "HSE06-D3(BJ)": [-6.5, -2.8, -0.3, 1.5], "spread": [1.0, 0.8, 0.7, 0.6]}}, "log10_rate_per_site_per_second_if_it_were_the_only_reaction": {"r²SCAN+rVV10": [-20.6, -19.5, -18.8, -18.2], "rev-vdW-DF2": [-19.8, -18.9, -18.3, -17.8], "optB88-vdW": [-15.9, -15.7, -15.6, -15.5], "HSE06-D3(BJ)": [-16.8, -16.5, -16.2, -16.0], "spread": [4.7, 3.8, 3.2, 2.7]}}, {"equation": "Ru(acac)₂(CO)₂ → RuC₁₂H₁₄O₆*, with new covalent bonds", "vibrations": "calculated and estimated", "over_its_transition_state_from_the_bound_molecule": {"log10_prefactor_per_second_at_250_C": 12.8, "log10_rate_constant_per_second": {"r²SCAN+rVV10": [-14.2, -9.0, -5.5, -3.0], "rev-vdW-DF2": [-12.3, -7.5, -4.2, -1.9], "optB88-vdW": [-12.4, -7.6, -4.3, -1.9], "HSE06-D3(BJ)": [-15.7, -10.2, -6.5, -3.8], "ωB97M-V": [-18.8, -12.7, -8.6, -5.7], "spread": [6.5, 5.2, 4.4, 3.8]}}, "log10_rate_per_site_per_second_if_it_were_the_only_reaction": {"r²SCAN+rVV10": [-23.0, -19.0, -16.3, -14.4], "rev-vdW-DF2": [-21.6, -17.8, -15.3, -14.1], "optB88-vdW": [-18.9, -15.7, -13.5, -12.2], "HSE06-D3(BJ)": [-23.0, -19.0, -16.2, -14.3], "ωB97M-V": [-26.2, -21.6, -18.4, -16.1], "spread": [7.3, 5.9, 4.9, 3.9]}}]}, "notes_on_the_results": {"doubts": ["D3's coefficients for Ru switch near these structures, by a step of about 0.11 eV for each such atom, so HSE06-D3(BJ)'s values are less sure."]}, "run_times": ["placing of the adsorbate's starts, by geometry alone: 12 s on 4 vCPUs (Intel Xeon).", "relaxations with a learned potential, and not DFT, 2 runs (193 atoms): 4 to 58 s each on one shared H100.", "anneals by molecular dynamics, and relaxations with a learned potential, and not DFT, 4 runs (178 to 193 atoms): 39 to 63 s each on one shared H100.", "search for poses with the learned potential PET-MAD-S 1.6.0 and D3 (193 atoms): 2,831 s on 16 vCPUs (Intel Xeon).", "r²SCAN+rVV10 relaxation, with the learned potential PET-MAD choosing the steps, 17 runs (160 to 193 atoms): 79 to 3,975 s each on 16 vCPUs (AMD EPYC, Intel Xeon).", "r²SCAN+rVV10 single point, with a search for lower electronic states, 25 runs (160 to 193 atoms): 178 to 1,716 s each on 16 vCPUs (AMD EPYC, Intel Xeon).", "r²SCAN+rVV10 relaxation of a molecule in the DFT code, with the learned potential PET-MAD choosing the steps (33 atoms): 293 s on 16 vCPUs (AMD EPYC).", "r²SCAN+rVV10 single point of a molecule in the DFT code, with a search for lower electronic states (33 atoms): 55 s on 16 vCPUs (AMD EPYC).", "search for the step's paths with the learned potential PET-MAD and D3(BJ), 3 runs (193 atoms): 5,455 to 15,563 s each on 32 vCPUs (AMD EPYC).", "first guesses at the step's saddles with the learned potential PET-MAD and D3(BJ), 3 runs (193 atoms): 779 to 872 s each on 16 vCPUs (AMD EPYC, Intel Xeon).", "searches for saddles and their ends with a learned potential, and not DFT, 9 runs (193 atoms): 20 to 1,166 s each on one shared H100.", "turning groups about their bonds, with no energies, 3 runs: 3 to 4 s each on 4 vCPUs (Intel Xeon).", "checks of the proposed structures with the learned potential PET-MAD and D3(BJ), 3 runs (193 atoms): 513 to 690 s each on 8 vCPUs (AMD EPYC).", "r²SCAN+rVV10 search for saddles and their ends in the DFT code, with the learned potential PET-MAD choosing the steps, 3 runs (193 atoms): 1,705 to 6,989 s each on 32 vCPUs (AMD EPYC, Intel Xeon).", "r²SCAN+rVV10 search for saddles and their ends in the DFT code, with the learned potential PET-MAD choosing the steps, 2 runs (193 atoms): 2,493 to 8,147 s each on 16 vCPUs (AMD EPYC, Intel Xeon).", "r²SCAN+rVV10 relaxation of a molecule in the DFT code, with the learned potential PET-MAD choosing the steps (15 atoms): 85 s on 8 vCPUs (Intel Xeon).", "r²SCAN+rVV10 single point of a molecule in the DFT code, with a search for lower electronic states (15 atoms): 97 s on 8 vCPUs (Intel Xeon).", "rev-vdW-DF2 single point of a molecule in the DFT code, with a search for lower electronic states (33 atoms): 26 s on 16 vCPUs (AMD EPYC).", "optB88-vdW single point of a molecule in the DFT code, with a search for lower electronic states (33 atoms): 89 s on 16 vCPUs (Intel Xeon).", "HSE06-D3(BJ) single point of a molecule in the DFT code, with a search for lower electronic states (33 atoms): 57 s on 16 vCPUs (AMD EPYC).", "ωB97M-V single point of a molecule in the DFT code, with a search for lower electronic states (33 atoms): 780 s on 16 vCPUs (Intel Xeon).", "rev-vdW-DF2 single point of a molecule in the DFT code, with a search for lower electronic states (15 atoms): 68 s on 8 vCPUs (Intel Xeon).", "optB88-vdW single point of a molecule in the DFT code, with a search for lower electronic states (15 atoms): 66 s on 8 vCPUs (Intel Xeon).", "HSE06-D3(BJ) single point of a molecule in the DFT code, with a search for lower electronic states (15 atoms): 72 s on 8 vCPUs (Intel Xeon).", "ωB97M-V single point of a molecule in the DFT code, with a search for lower electronic states (15 atoms): 138 s on 8 vCPUs (Intel Xeon).", "rev-vdW-DF2 single point, with a search for lower electronic states, 2 runs (160 to 193 atoms): 148 to 299 s each on 16 vCPUs (AMD EPYC, Intel Xeon).", "optB88-vdW single point, with a search for lower electronic states, 2 runs (160 to 193 atoms): 149 to 290 s each on 16 vCPUs (AMD EPYC, Intel Xeon).", "HSE06-D3(BJ) single point, with a search for lower electronic states (160 atoms): 28 s on one H200.", "ωB97M-V single point, with a search for lower electronic states (160 atoms): 195 s on one H200.", "rev-vdW-DF2 single points on 5 structures in the DFT code, with a search for lower electronic states (193 atoms): 2,993 s on 16 vCPUs (Intel Xeon).", "optB88-vdW single points on 5 structures in the DFT code, with a search for lower electronic states (193 atoms): 959 s on 16 vCPUs (AMD EPYC).", "HSE06-D3(BJ) single points on 5 structures in the DFT code, with a search for lower electronic states (193 atoms): 4,473 s on 32 vCPUs (AMD EPYC).", "a run of the DFT code that needed more memory, 3 runs (178 to 193 atoms): 2,609 to 3,692 s each on 32 vCPUs (AMD EPYC, Intel Xeon).", "a run of the DFT code that needed more memory (193 atoms): 10,152 s on 60 vCPUs (Intel Xeon).", "ωB97M-V single points on 5 structures in the DFT code, with a search for lower electronic states (193 atoms): 51,029 s on 32 vCPUs (AMD EPYC).", "a run of the DFT code that needed more memory, 6 runs (193 atoms): 376 to 1,197 s each on 16 vCPUs (AMD EPYC, Intel Xeon).", "r²SCAN+rVV10 single point, with a search for lower electronic states, 4 runs (193 atoms): 207 to 688 s each on 32 vCPUs (AMD EPYC, Intel Xeon).", "rev-vdW-DF2 single points on 6 structures in the DFT code, with a search for lower electronic states (193 atoms): 956 s on 16 vCPUs (AMD EPYC).", "optB88-vdW single points on 6 structures in the DFT code, with a search for lower electronic states (193 atoms): 1,064 s on 16 vCPUs (AMD EPYC).", "HSE06-D3(BJ) single points on 6 structures in the DFT code, with a search for lower electronic states (193 atoms): 5,583 s on 32 vCPUs (AMD EPYC).", "rev-vdW-DF2 single points on 3 structures in the DFT code, with a search for lower electronic states (193 atoms): 344 s on 32 vCPUs (AMD EPYC).", "optB88-vdW single points on 3 structures in the DFT code, with a search for lower electronic states (193 atoms): 870 s on 32 vCPUs (Intel Xeon).", "HSE06-D3(BJ) single points on 3 structures in the DFT code, with a search for lower electronic states (193 atoms): 3,826 s on 32 vCPUs (AMD EPYC).", "ωB97M-V single points on 3 structures in the DFT code, with a search for lower electronic states (193 atoms): 15,152 s on 60 vCPUs (AMD EPYC).", "r²SCAN+rVV10 force constants by finite differences in the DFT code, 21 runs (33 to 193 atoms): 340 to 6,067 s each on 16 vCPUs (AMD EPYC, Intel Xeon).", "HSE06-D3(BJ) single point, with a search for lower electronic states (193 atoms): 1,099 s on 32 vCPUs (Intel Xeon).", "ωB97M-V single point, with a search for lower electronic states (193 atoms): 5,072 s on 60 vCPUs (AMD EPYC).", "r²SCAN+rVV10 force constants by finite differences in the DFT code (15 atoms): 634 s on 8 vCPUs (Intel Xeon)."]}